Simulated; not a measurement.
{"formula": "NaCuZrS3", "space_group": "Cmcm", "property": "point defect", "of": {"defect": "Ni on Zr's site"}, "method": {"name": "HSE06 supercell at one k-point, with the atoms held where r²SCAN left them after a search in PBEsol, and corrected for its size", "program": "VASP 6.6.1, with our DFT code for the band gap and the permittivities, and pydefect 0.10.1 for the correction", "known_error": "Twelve levels of V to Ni in five semiconductors, none an oxide or halide, lay 0.2 eV too near the valence band on average and up to 0.75."}, "notes": ["Charges from +2 to −4 were calculated, in a supercell of 60 atoms whose images lie 9.8 Å apart. There, at one mean-value k-point, away from Γ, VASP relaxed 37 defect structures with PBEsol, and then, with r²SCAN, the best at each charge that the defect held. A relaxation stops, often at its first step in the second functional, once it is predicted to gain under 4 meV more in the first or 8 meV in the second, and that gain is counted. One that runs out of steps may have up to 50 meV left. The size correction (after Kumagai and Oba) uses a static permittivity of 10 to 69 by axis.", "VASP then ran HSE06 on five of the defect's structures and on the perfect cell, with the atoms held. Those are the states that were stable in r²SCAN or might become so, with any other spin that lay lowest in PBEsol but that neither of the two could hold, and the hybrid hasn't tested any other charge. The valence-band top is the perfect cell's highest level, moved by r²SCAN's step from its k-point to the true top, and the gap of 1.4 eV is HSE06's by our DFT code.", "Where Ni has a partly filled d or f shell, its levels are less sure, since its structures and spins come from semilocal functionals, and a hybrid too can misplace such a shell.", "Only the nearest neighbours are listed, so longer bonds may be left out.", "The remaining notes are on the crystal's structure and ground state.", "r²SCAN puts Cu's and Ag's filled d levels too high, so such a compound's gap is typically 0.6 to 1.1 eV too narrow, and can close."], "caution": "Some of these results are doubtful; see the notes after them.", "values": {"host_band_gap_eV": 1.4, "stable_charges": [0, -1, -2], "further_charges_may_be_stable": true, "transition_levels": [{"charges": "0/-1", "above_valence_band_eV": null, "below_conduction_band_eV": null}, {"charges": "-1/-2", "above_valence_band_eV": 0.13, "below_conduction_band_eV": 1.28}]}, "structure": {"cell": {"a": 3.704, "b": 12.969, "c": 9.782}, "sites": [["Na", "4c", 0, 0.2501, 0.25], ["Cu", "4c", 0, 0.5302, 0.25], ["Zr", "4a", 0, 0, 0], ["S", "4c", 0, 0.9229, 0.25], ["S", "8f", 0, 0.3693, 0.5604]], "relaxed_in": "r²SCAN", "starting_structure": "a calculated one from the Materials Project"}, "ground_state": {"method": "r²SCAN", "program": "our DFT code", "energy_above_hull_meV_per_atom": 0, "magnetic_order": "none"}, "notes_on_the_results": {"notes": ["As the Fermi level rises through the gap, the defect's charge goes from 0 to −1, then −2. (0/−1) isn't settled: at a charge of 0, a further hole may well be held like the one before it, but this method can't show by how much. (−1/−2) lies 0.13 eV above the valence-band top and 1.28 eV below the conduction-band bottom. It isn't known whether the defect can turn positive.", "Counting from the valence-band top, the study from r²SCAN's energies, in the same gap, has (0/−1) at 0.28 eV; (−1/−2) at 0.54 eV.", "At a charge of −2, with two unpaired electrons and 84% of the atoms' spin on one Ni, it has 6 S at 2.52 to 2.65 Å and 4 Cu at 3.14 Å, where Zr had 6 S at 2.58 to 2.64 Å and 4 Cu at 3.09 Å. At a charge of −1, with one unpaired electron and 76% of the atoms' spin on one Ni, it has 6 S at 2.34 to 2.72 Å and 4 Cu at 3.13 Å, where Zr had 6 S at 2.58 to 2.64 Å and 4 Cu at 3.09 Å.", "These further numbers aren't settled. By HSE06's own states, at +1, 0, −1, −2 and −3, (0/−1) lies 0.31 eV inside the valence band."]}, "run_times": {"this_property": ["Our DFT code, r²SCAN single point (12 atoms, 48 k-points): 5 s on 4 vCPUs (AMD EPYC).", "Our DFT code, HSE06 single point with band energies (12 atoms, 96 k-points, bands at 1 k-point): 95 s on 16 vCPUs (AMD EPYC).", "Our DFT code, r²SCAN single point with band energies (12 atoms, 96 k-points, bands at 4 k-points): 12 s on 4 vCPUs (AMD EPYC).", "Our DFT code, r²SCAN DFPT Γ-point phonons, permittivity and Born charges with their ground state (12 atoms, 120 k-points, 675-point k-mesh for the density and further k-points of its own for the field's response): 2.2 min on 16 vCPUs (AMD EPYC).", "pydefect, finite-size charge corrections, 41 runs: 2 to 4 s each on 4 vCPUs, summing to 1.8 min.", "Its runs, timed or not, include those on the perfect crystal, and the semilocal search for the defect's structures."]}}